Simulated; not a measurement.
{"formula": "Hf2VIn", "space_group": "P4/mmm", "property": "magnetic ground state among collinear orders", "method": {"name": "r²SCAN", "program": "dft", "known_error": "On metals of V to Ni other than oxides and halides in our tests, it told rightly whether a magnet has a net moment or is an antiferromagnet in 82 of 96, made strong magnets' net moments 14% too large on average, and gave moments to 13 of 22 that have no magnetic order. Its competing phases and elements may have used any of our builds. Put on one zero, their energies agreed within 0.13 meV per atom in nine of ten, but about one magnetic run in fifty ended in another state."}, "notes": ["The moments are spins alone, and a site's is that within a sphere whose radius is about 0.4 of its atom's shortest bond.", "The values with spin–orbit coupling rest on a further run, with no atom moved and the spins started along c. All the others leave it out.", "Moments that are too large can reverse the polarisation's sign, as they do in iron.", "In our tests r²SCAN made most magnetic metals' net moments too large, a few by over half. A weak moment can be several times too large, and even a large one may not be real."], "caution": "Some of these results are doubtful; see the notes after them.", "values": {"magnetic_order": "ferromagnetic", "kind_of_order_is_decided_in_this_method": true, "net_moment_μB_per_formula_unit": 1.69, "magnetisation_T": 0.25, "site_moments_μB": {"Hf": -0.08, "V": 1.81}, "spin_polarisation_at_fermi_level_percent": -48, "with_spin_orbit": {"sizes_of_spin_moments_μB": {"V": 1.8}, "net_spin_moment_μB_per_formula_unit": 1.69}, "without_it_on_the_same_k_points": {"sizes_of_spin_moments_μB": {"V": 1.82}, "net_spin_moment_μB_per_formula_unit": 1.7}, "list_of_orders": [{"order": "parallel spins", "energy_meV_per_magnetic_atom": 0}, {"order": "spins opposed in none of the V–V pairs at 3.42 Å, none at 4.83 Å and half at 6.85 Å", "energy_meV_per_magnetic_atom": 5.6}, {"order": "spins opposed in none of the V–V pairs at 3.42 Å, none at 4.83 Å and all at 6.85 Å", "energy_meV_per_magnetic_atom": 18.1}, {"order": "spins opposed in half of the V–V pairs at 3.42 Å, half at 4.83 Å and all at 6.85 Å", "energy_meV_per_magnetic_atom": 39}, {"order": "spins opposed in all of the V–V pairs at 3.42 Å, none at 4.83 Å and none at 6.85 Å", "energy_meV_per_magnetic_atom": 91}]}, "structure": {"cell": {"a": 3.417, "c": 6.844}, "sites": [["Hf", "2g", 0, 0, 0.2282], ["V", "1c", 0.5, 0.5, 0], ["In", "1d", 0.5, 0.5, 0.5]], "relaxed_in": "r²SCAN", "starting_structure": "a calculated one from the Alexandria database"}, "ground_state": {"method": "r²SCAN", "program": "dft", "energy_above_hull_meV_per_atom": 0}, "notes_on_the_results": {"notes": ["By their coarse meshes of k-points, the list's energies can be several meV off.", "The polarisation is averaged over about 0.1 eV, and is negative since it favours the minority spin.", "This is the lowest state found from nine collinear starts. The list's distances and energies, per V, are from rougher runs with fewer k-points, on the structure relaxed from parallel spins. With the two compared states relaxed and with the full k-points, the best other state of short period (spins opposed in none of the pairs at 3.42 Å, none at 4.83 Å and all at 6.85 Å) lies 13.2 meV per V higher. An order that turns over less often, as with two layers up and two down, or unevenly, as with one spin in four, lies closer to parallel spins, at +5.4 meV per V with the full k-points, but isn't counted as the best other state. The list leaves out further states, from +65 up."]}}